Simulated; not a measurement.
{"formula": "VO(AsO4)", "space_group": "Cc", "property": "band gap under pressure", "method": {"name": "r²SCAN, from cells of slightly less and more volume with the shape and atoms relaxed, at 0 K", "program": "dft", "known_error": "In our tests of r²SCAN on nine mostly stiff crystals without moments, the gap's dE/d ln V was on average 1.0 eV from the measured one and its dE/dP 7 meV per GPa, though a soft crystal's error per GPa can be many times that."}, "notes": ["The remaining notes are on the crystal's structure and ground state.", "In our tests on thirteen oxides of pentavalent V, the gap in r²SCAN was from 13% narrower than the measured one to 30% wider, and more often wider."], "caution": "Some of these results are doubtful; see the notes after them.", "structure": {"cell": {"a": 7.491, "b": 7.059, "c": 7.4, "beta": 116.59}, "sites": [["V", "4a", 0, 0.2318, 0], ["As", "4a", 0.2071, 0.3694, 0.708], ["O", "4a", 0.0412, 0.4932, 0.0185], ["O", "4a", 0.0826, 0.2264, 0.7922], ["O", "4a", 0.1914, 0.1666, 0.1931], ["O", "4a", 0.3158, 0.2264, 0.6053], ["O", "4a", 0.3799, 0.4949, 0.9005]], "relaxed_in": "r²SCAN", "starting_structure": "a guess, made by putting other elements into another crystal's structure, and relaxing or resizing it with learned potentials"}, "values": {"gap_slope_with_pressure_meV_per_GPa": 1.4, "gap_slope_with_log_volume_eV": -0.06, "least_direct_gap_slope_with_log_volume_eV": -1.07, "hydrostatic_bulk_modulus_GPa": 40.9}, "ground_state": {"method": "r²SCAN", "program": "dft", "energy_above_hull_meV_per_atom": 0, "band_gap_eV": 2.33, "magnetic_order": "none"}, "notes_on_the_results": {"notes": ["With 2% less and more volume (steps of 0.02 in ln V), and the shape and atoms relaxed, the pressure changes by +0.89 and −0.74 GPa, which is a bulk modulus of 40.9 GPa. Each 1% of volume changes a by 0.07%, b by 0.46% and c by 0.24%, and the angles too.", "The r²SCAN gap changes by −1 meV when squeezed and by −3 meV when stretched, so dE/d ln V is −0.06 eV and dE/dP is 1.4 meV per GPa. The two sides differ, so that slope is rough.", "The least direct gap changes by +21 meV when squeezed and by −22 meV when stretched, so its dE/d ln V is −1.07 eV and its dE/dP is 26.3 meV per GPa.", "A slope of under 1 eV in the volume is within the method's error, so even its sign is unsure."]}, "run_times": {"this_property": ["r²SCAN relaxation in a fixed cell, 7 runs (14 atoms, 243 k-points): from 15 s (2 steps) to 33 s (6 steps) on 16 vCPUs (AMD EPYC), summing to 3.1 min.", "r²SCAN single point with band energies, 3 runs (14 atoms, 63 k-points): from 14 s (bands at 43 k-points) to 14 s (bands at 42 k-points) on 4 vCPUs (Intel Xeon), summing to 42 s.", "Together these used 52 vCPU-minutes."]}}